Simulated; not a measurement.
{"formula": "C24H22O4", "space_group": "P-1", "property": "band gap under pressure", "method": {"name": "r²SCAN+rVV10, from cells of slightly less and more volume with the shape and atoms relaxed, at 0 K", "program": "dft", "known_error": "In our tests of r²SCAN on nine mostly stiff crystals without moments, the gap's dE/d ln V was on average 1.0 eV from the measured one and its dE/dP 7 meV per GPa, though a soft crystal's error per GPa can be many times that."}, "notes": ["Its molecules, chains or layers are only weakly bound to one another, so the modulus, and any slope per GPa, is rough.", "The remaining notes are on the crystal's structure and ground state.", "In a crystal of molecules, the gap in r²SCAN+rVV10 was typically 35 to 45% narrower than by G₀W₀ in our tests."], "caution": "Some of these results are doubtful; see the notes after them.", "values": {"gap_slope_with_pressure_meV_per_GPa": -50.0, "gap_slope_with_log_volume_eV": 0.6, "least_direct_gap_slope_with_log_volume_eV": 0.41, "hydrostatic_bulk_modulus_GPa": 12.0}, "structure": {"cell": {"a": 8.063, "b": 8.08, "c": 8.278, "alpha": 116.36, "beta": 106.44, "gamma": 99.76}, "sites": [["C", "2i", 0.0107, 0.0218, 0.2342], ["C", "2i", 0.0571, 0.3258, 0.8359], ["C", "2i", 0.0569, 0.885, 0.2814], ["C", "2i", 0.1126, 0.2214, 0.3555], ["C", "2i", 0.2128, 0.9535, 0.4532], ["C", "2i", 0.2305, 0.3964, 1.0128], ["C", "2i", 0.2642, 0.2869, 0.5298], ["C", "2i", 0.3173, 0.6248, 0.6311], ["C", "2i", 0.3159, 0.1504, 0.5753], ["C", "2i", 0.3564, 0.8557, 0.9746], ["C", "2i", 0.4133, 0.8188, 0.8215], ["C", "2i", 0.4426, 0.0356, 0.1515], ["H", "2i", 0.1086, 0.0259, 0.8978], ["H", "2i", 0.0726, 0.3233, 0.3145], ["H", "2i", 0.1681, 0.588, 0.5822], ["H", "2i", 0.2097, 0.3406, 0.1063], ["H", "2i", 0.2491, 0.8481, 0.4902], ["H", "2i", 0.2427, 0.7429, 0.9528], ["H", "2i", 0.2825, 0.5561, 0.0991], ["H", "2i", 0.3347, 0.3449, 0.9649], ["H", "2i", 0.3552, 0.6256, 0.5143], ["H", "2i", 0.3973, 0.0629, 0.2697], ["H", "2i", 0.4352, 0.2031, 0.7092], ["O", "2i", 0.014, 0.4396, 0.7853], ["O", "2i", 0.3688, 0.4768, 0.6641]], "relaxed_in": "r²SCAN+rVV10", "starting_structure": "a measured one from the Crystallography Open Database"}, "ground_state": {"method": "r²SCAN+rVV10", "program": "dft", "energy_above_hull_meV_per_atom": 185, "band_gap_eV": 3.19, "magnetic_order": "none"}, "notes_on_the_results": {"notes": ["With 2% less and more volume (steps of 0.02 in ln V), and the shape and atoms relaxed, the pressure changes by +0.26 and −0.22 GPa, which is a bulk modulus of 12.0 GPa. Each 1% of volume changes a by 0.84%, b by 0.12% and c by 0.05%, and the angles too.", "The r²SCAN+rVV10 gap changes by −12 meV when squeezed and by +12 meV when stretched, so dE/d ln V is 0.60 eV and dE/dP is −50.0 meV per GPa.", "The least direct gap changes by −8 meV when squeezed and by +9 meV when stretched, so its dE/d ln V is 0.41 eV and its dE/dP is −34.3 meV per GPa.", "A slope of under 1 eV in the volume is within the method's error, so even its sign is unsure."]}, "run_times": {"this_property": ["r²SCAN+rVV10 relaxation in a fixed cell, 11 runs (50 atoms, 120 k-points): from 26 s (1 step) to 3.1 min (11 steps) on 16 vCPUs, summing to 16 min.", "r²SCAN+rVV10 single point with band energies, 3 runs (50 atoms, 3×3×3 k-mesh): from 10 s (bands at 54 k-points) to 19 s (bands at 38 k-points) on 16 vCPUs (Intel Xeon), summing to 39 s.", "Together these used 4.4 vCPU-hours."]}}